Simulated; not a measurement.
{"film": "TiSi2", "face": "C49-TiSi₂(021)", "precursor": "Ti(N(CH3)2)4", "co_reactants": ["Si2H6"], "about": "A calculated cycle of thermal atomic layer deposition (ALD), in growth on one face of the film itself, so it says nothing of nucleation on another material. Its values are calculated, and use a measurement only where they say so. The precursor and the process may never have been tried, and volatility wasn't calculated. * marks an adsorbed species, (g) a gas and (s) a solid. Formulas show which atoms are joined, and no multiple bonds.", "caveat": "In rev-vdW-DF2's tests of this slab with Cl, CO and an adatom, a finer k-mesh than the energies' moved an energy of adsorption by up to 0.010 eV (0.7%), a wider cell (where the site was the same) by 0.01 eV (0.8%), and more held layers by 0.04 eV (3.3%), where the percentages are of those energies' mean size. By rev-vdW-DF2's static energies this ending would take up more Si even at the film's Si-poor limit, so a lone fragment here binds to a face that would probably be partly covered. The solid TiSi2 of a cycle's reactions is the usual form, against which this one's static energy is -0.015 eV an atom in rev-vdW-DF2. The film is taken to be this form of the crystal, though it may grow in another, or be amorphous.", "series": ["Thermal ALD on C49-TiSi₂(021) with Si2H6, in which the metal's precursor changes", "Thermal ALD on C49-TiSi₂(021) from Ti(N(CH3)2)4, in which the co-reactant changes", "Thermal ALD from Ti(N(CH3)2)4 and Si2H6, in which the film or its face changes"], "conditions": "Ti(N(CH3)2)4 at 10 Pa for 2 s, then Si2H6 at 100 Pa for 10 s, each followed by 5 s in vacuum.", "method": {"slab": "The slab was cut from the crystal at rev-vdW-DF2's lattice (a = 3.537, b = 13.585, c = 3.572 Å), and is 8.6 Å thick, with its lowest 56% of atoms held and Si outermost. In rev-vdW-DF2 it had the lowest surface energy, by only 0.1%, of 34 endings of 9 low-index faces that aren't polar, each in its smallest cell, at chemical potentials midway between those of the film's equilibria with its two neighbouring solids.", "dft": "Plane-wave PAW DFT in our DFT code. Each adsorbed fragment and each step was calculated alone on a slab about 11 to 14 Å wide. Learned potentials proposed poses and paths, and rev-vdW-DF2 gave the structures and the adsorbates' harmonic vibrations. r²SCAN+rVV10, optB88-vdW and RPBE are single points on those. optB88-vdW is close kin to rev-vdW-DF2, so their agreement shows little. RPBE has no dispersion, and can leave a molecule unbound on those structures, which acts as a false barrier to its landing, so its kinetics means little for bulky precursors.", "network": "The steps were listed by rule: the loss of each ligand, the scissions of small fragments, chosen transfers of H and of ligands, and the ways to volatile products. A step outside that list may be faster. A metal complex or silane that any of our cycles doses is taken only in the pose in which it lands, even where a step makes it on the face. Some have a form that is lower by 0.2 to about 2 eV, so such a step can be far too slow. A larger ligand breaks down only by the one or two routes that a rough search with the learned potential PET-MAD found easiest, and takes H in one order. That choice matters: for one Ru precursor, adding other cycles' carbon fragments cut the growth 7 to 600 times, and the precursor's own deposition thousands of times.", "rates": "Harmonic transition-state theory, on the adsorbates' own modes less a saddle's lowest, with those under 50 cm⁻¹ raised to that, and ideal gases with their full entropy. There's no tunnelling, and equivalent paths count once. Diffusion and a molecule's landing in its adsorbed state are assumed to have no barrier. An atom joins or leaves a solid, with no barrier, as a bare adatom. On a flat face a lone one usually lies well above the solid, so the last ligand may leave more easily at a real step or island. A metal atom can also do so with one of the face's O, as at a kink, and in a further run with one halogen. Either can give etching, which may or may not be real. Where DFT's layers of a compound film's own elements, or of Al or Zn, gather into islands, atoms also pass straight between those and the solids, which can speed etching as well as growth, though a step's values are a lone adatom's. Other atoms first have to leave theirs.", "simulation": "Our own mean-field rate equations, with 15 sites a nm² and nothing fitted to measurements, ran from the clean face for up to 100 cycles. Residues can go on building up for thousands, so even a growth that isn't marked as still changing may later fall, or stop. By-products never return, one with a metal, Si or B but no C or H leaves no faster than its vapour pressure in that functional allows (where it isn't also a reactant, and the calculated solids and 100 Pa of O2 can make it up; RPBE's is often many powers of ten above the others', and can give false etching), and the face keeps its structure. In a cycle, residues stay on top and block the face, and a solid that their chemical potentials favour is only noted. The precursor was also run by itself, on the steps that all its cycles on this face share, and once more with its metal's carbides, nitrides, oxides and phosphides free to grow and one atomic layer of the film within reach. Any carbon of its own can also become graphite, with no barrier, in a third such run, and in no other. In those three its own O, and its N except on a nitride, are crowded as its other fragments are. No other solid has a surface of its own, so the model can miss the growth of an oxide that ends a real window. The cycles ended sooner only where they repeated exactly, or were very slow to integrate. Any others are marked as still changing if their deposit varied by over 5% plus 0.005 atoms a nm² in the last 30, unless they swing. A swing's mean can depend on the time steps. The metal and each calculated compound of the film's two elements can grow, with no barrier to nucleation or to mixing, though a bare metal atom reaches a compound only through its pure solid, and one atomic layer of the earlier film can react in each cycle, or in the whole of a reactant's run by itself. Many windows rest on that depth. Si or B that nothing takes up stays adsorbed, so its dose limits itself by assumption. Bare foreign adatoms that are under 1e-20 a site name no solid, unless the face also holds islands of them, or bare carbon chains.", "crowding": "A fragment's binding weakens as in DFT's layers of it, or of one with the same two or more atoms other than H, and steeply beyond the densest, which a small cell can make too sharp for a large ligand. Any other, and NH3, is raised by the layer's spreading pressure times its van der Waals footprint, and if it's volatile by at most its binding. Any attraction in DFT's layers is left out, unless single atoms gather into islands. A gas with a calculated vapour pressure counts as volatile above 1e-4 Pa, a sharp switch that can itself start or stop the growth. Only this cycle's own layers lend their curves, so another cycle on this face may crowd the same fragment differently. A molecule that may lie on top of the layer takes almost no room, so one that evaporates slowly can pile up past a layer. A metal complex's saddle is raised as its reactants are, and any other by the mean of its two sides. There are no hydrogen bonds between unlike species, so NH3 and H2O are hindered too much. In 5678 of our rev-vdW-DF2 calculations of a fragment or a saddle in a layer of another, made after this rule was chosen, the mean rise was 0.52 eV, and 0.80 eV by this rule, whose mean error was 0.50 eV (77% of the rises' mean size). 40% of those layers were of O, CO, Cl or F, and 75% on pure metals. A full layer can jam, since a step's products need their whole size in it, which can give a false lack of growth. Growth can be very sensitive to those sizes: making one residue 7% smaller cut one cycle's a hundredfold, and giving fragments that differ only in H their own sizes, in place of one, moved some onsets by over 200 K, in several functionals alike. The model also assumes that H crowds only H, that bare metal atoms crowd only each other, that a co-reactant's own O, N, halogen, Si, B, Al or Zn species crowd only each other (but for O beside a halide or oxide precursor), and that all the rest crowd each other. In DFT's layers those groups do crowd each other. The assumption stands in for a real layer's defects and for reactions on top of it, so the groups' amounts can add up to more than a real face holds. One further run has a single group. Where a layer was calculated in two cells, and its lone fragment binds more strongly in the wider one than in the narrower, that gain is left out, as is any smaller repulsion."}, "checks_against_measurements": ["This model missed our pass mark against published processes (70% of each outcome right, and temperatures within 50 K, better than guessing their median and 75% in order). So did an earlier version, whose cases guided its changes. It ran at its own doses, on flat faces, and is fitted to no case, but wasn't built blind to any. Growth counted, self-limited or not, at any temperature that the paper tried, unless one foreign solid stayed favoured. The figures are rev-vdW-DF2's. Its new cases are too few for a pass. Of 6 processes that grew the metal, it grew it in 3, but all of those are just old cases with one more dose. In 6 that grew an oxide or a nitride, it grew no metal, but nothing else either. For 7 precursors, its temperatures of decomposition were a mean 219 K from the published ones (42% of the absolute temperature; +162 K with its sign), or 120 K (23%; +40 K) if their carbon can become graphite, against 85 K for guessing their median. Many of the published ones are only upper bounds, and one is disputed. On the old cases, which are no test of the changes, it grew the metal in 19 of the 24 that did (RPBE in 4, and rev-vdW-DF2 in 2 if every adsorbate crowds every other), and wrongly in 3 of the 11 that didn't. It was off by 78 K (16%; +58 K) in 18 lowest reported temperatures of growth, against 47 K for guessing, and by 267 K (50%; +255 K) in 8 of decomposition, or 126 K (24%; +37 K) with graphite, against 86 K. Temperatures outside 50 to 650 °C count as those ends, and without graphite 9 of the 15 precursors didn't decompose below 650 °C. Most of the processes that grew the metal burn the ligands of Ru, Rh or Ir, and none confirms the model's growth from a chloride, or of a silicide or an aluminide.", "The model also missed our pass mark on published processes for Co, Cu, Ni, Pt, W and four nitrides, with no silicide or aluminide among them. They were listed beforehand, but the model was then changed after runs on closely related cycles, and a few weren't calculated. In rev-vdW-DF2 it grew the metal in 13 of 15 that did (7 if every adsorbate crowds every other, and 4 in RPBE), though two of those were only a Cu precursor's own decomposition. The count stayed at 13 until more of nitrogen's steps were added, which made it 14, but that came after these results had been seen, so the gain is no test. It grew the metal in just 2 of 12 more that had been set aside as poorer tests. It grew a conducting nitride in 2 of 10 that did, and only from 450 °C. Of 28 that gave an oxide, another nitride or nothing, it wrongly grew the conductor in 11 (4 with that crowding), and nothing in 14. With O₂ or O₃ as the only co-reactant, all 12 processes of Co, Cu, Ni and W really gave oxides, but it gave the metal in 7. It was off by a mean 122 K (23% of the absolute temperature; +89 K with its sign) in 11 lowest reported temperatures of growth, most of all on the nitrides, against 79 K for guessing their median. In 11 temperatures of decomposition, many only bounds and none on Cu or Ni, it was off by 264 K (51%; +264 K), or 135 K (26%; +84 K) with graphite, against 66 K. Those figures count as 650 °C the 2 that didn't grow below that, and the 7 that didn't decompose (1 with graphite).", "Against the tabulated enthalpies of 26 whole reactions of 12 precursors (halides, carbonyls and RuO₄), for each molecule of precursor, the mean absolute error was 1.57 eV (47% of the mean size) in rev-vdW-DF2, 1.59 (47%) in r²SCAN+rVV10, 1.94 (57%) in optB88-vdW and 1.76 (52%) in RPBE. Every one was too far uphill in every method, so the methods' spread doesn't show this error. VASP repeated three of them in all but RPBE, and was a further 0.05 to 0.36 eV uphill (2% to 13% of the error). In rev-vdW-DF2, 93 differences between them of over 0.3 eV (5.1 on average) were 15% off, and 95% had the right sign. So rev-vdW-DF2 missed our pass mark (0.5 eV and 15%). For 3 that burn two precursors' ligands, the mean absolute error was 5.53 eV (8.9% of the mean size) in rev-vdW-DF2, 4.46 (7.1%) in r²SCAN+rVV10, 5.67 (9.1%) in optB88-vdW and 4.88 (7.8%) in RPBE. So rev-vdW-DF2 missed our pass mark (the same).", "Against 15 barriers of small molecules on Ru, Rh, Ir and NiAl, derived from measurements (three are those of functionals that match molecular beams, one of them RPBE), the mean absolute error was 0.41 eV (46% of the mean size) in rev-vdW-DF2, 0.50 (55%) in r²SCAN+rVV10, 0.35 (39%) in optB88-vdW and 0.16 (18%) in RPBE. On average rev-vdW-DF2 put the 7 from the gas 0.56 eV (77%) too low, the 5 splittings on the surface 0.29 eV (31%) too low and the 3 recombinations 0.28 eV (22%) too high. In rev-vdW-DF2, 29 differences between them of over 0.2 eV (0.87 on average) were 58% off, and 86% had the right sign. So rev-vdW-DF2 missed our pass mark (0.2 eV and 25%, with differences under 50% off and 85% right in sign). RPBE met it. Trends between faces are barely tested. No measured case had a halogen, a precursor or a large ligand, or was on Mo or a silicide.", "Against 9 binding energies of H, O and small molecules on Ru, Rh and Ir, derived from measurements, the mean absolute error was 0.33 eV (29% of the mean size) in rev-vdW-DF2, 0.49 (43%) in r²SCAN+rVV10, 0.33 (29%) in optB88-vdW and 0.29 (25%) in RPBE. In rev-vdW-DF2, all of them were too strong. RPBE's error is mostly that of NH₃ and two alkanes, which it binds too weakly or not at all. In rev-vdW-DF2, 7 differences between them of over 0.2 eV (0.61 on average) were 25% off, and 100% had the right sign. So rev-vdW-DF2 missed our pass mark (0.2 eV and 25%, with differences under 50% off and 85% right in sign). Trends between faces are barely tested. No measured case had a halogen, a precursor or a large ligand, or was on Mo or a compound."], "this_network": {"fragments": 58, "steps": {"with a saddle": 91, "with no saddle on their lowest proposed path": 1, "with an estimated top": 1}, "layers": 16}, "how_steps_are_given": "Each functional's list is the reaction energy and the barrier (electronic, in eV), and log10 of the rate constant per second at 200, 300 and 400 °C. All are for the bare face, and count from reactants that lie apart, so crowding changes them. A rate is the constant times each reactant's coverage, and a landing's is for one site at its dose's pressure. The bonds and the prefactor are rev-vdW-DF2's, and the prefactor goes with the electronic barrier at 300 °C. The lists of fastest steps rank only scissions, chosen transfers and desorption, and not additions or most other reverse steps, which may be faster.", "cycle": {"simulation": "rev-vdW-DF2's at 400 °C", "outcome": "no growth of TiSi2, with solid SiC favoured", "route": "A closed route for one unit of film, which doesn't run at any useful rate. It's pieced together from the commonest steps in any of that simulation's cycles, with a preference for taking up a co-reactant and for ordinary by-products.", "net": {"reaction": "Ti(N(CH3)2)4(g) + Si2H6(g) → TiSi2(s) + 4 CH3NCH2(g) + 5 H2(g)", "electronic energy, and free energy at 200, 300 and 400 °C with each gas at 1 bar, in eV": {"rev-vdW-DF2": [4.43, -0.61, -1.5, -2.4], "r²SCAN+rVV10": [5.12, 0.08, -0.81, -1.7], "optB88-vdW": [4.91, -0.13, -1.02, -1.91], "RPBE": [3.86, -1.18, -2.07, -2.97]}, "agreement": "The functionals agree on the sign at 300 °C, where they differ by up to 1.26 eV, or 93% of its mean size.", "by_other_methods": {"about": "Enthalpy at 298 K, partly from measurement. The gases and the solid's free atoms are in each method, in Gaussians, with rev-vdW-DF2's vibrations. The atoms condense by their elements' measured enthalpies of sublimation (CRC Handbook, 2000), and a compound forms from its elements in rev-vdW-DF2. It has no spin–orbit coupling, whose lowering of a heavy atom would put deposition further downhill. No rate or simulation uses it. Against the tabulated enthalpies of 12 reductions of gaseous halides and oxides by H₂, the mean absolute error was 0.46 eV (20% of the mean size) in ωB97M-V, 0.55 (23%) in ωB97M(2) and 0.35 (15%) in CCSD(T). So ωB97M-V missed our pass mark (0.5 eV and 15%). On the 26 reactions by which the slabs' methods were checked, the mean absolute error was 0.72 eV (21% of the mean size) in ωB97M-V, 0.85 (25%) in ωB97M(2) and 0.32 (9.4%) in CCSD(T). On the 3 that burn ligands, the mean absolute error was 1.68 eV (2.7% of the mean size) in ωB97M-V, 1.68 (2.7%) in ωB97M(2) and 0.32 (2.1%) in CCSD(T) (on the 1 that gave a value). No scored case had Rh or Ir.", "enthalpy_at_25_°C_eV": {"CCSD(T)": 3.55, "ωB97M-V": 3.16, "ωB97M(2)": 3.52}}}, "doses": [{"dose": "Ti(N(CH3)2)4", "sum": "Ti(N(CH3)2)4(g) + 2 Si* → TiSi2(s) + 4 CH3NCH2(g) + 2 H2(g)", "steps": [{"step": "Ti(N(CH3)2)4(g) → Ti(N(CH3)2)4*", "rev-vdW-DF2": [-1.76, 0.0, 3.7, 3.7, 3.7], "r²SCAN+rVV10": [-2.06, 0.0, 3.7, 3.7, 3.7], "optB88-vdW": [-1.8, 0.0, 3.7, 3.7, 3.7], "RPBE": [0.77, 0.77, -16.4, -14.7, -13.4]}, {"step": "Ti(N(CH3)2)4* → Ti(N(CH3)2)3* + N(CH3)2*", "rev-vdW-DF2": [-1.18, 0.37, 9.0, 9.7, 10.2], "r²SCAN+rVV10": [-1.23, 0.41, 8.5, 9.3, 9.8], "optB88-vdW": [-1.07, 0.35, 9.2, 9.9, 10.3], "RPBE": [-1.08, 0.25, 10.2, 10.7, 11.1], "bonds_at_the_saddle": "Ti–N 3.26 Å", "log10_prefactor": 12.9}, {"step": "Ti(N(CH3)2)3* → Ti(N(CH3)2)2* + N(CH3)2*", "rev-vdW-DF2": [-0.64, 0.15, 11.2, 11.5, 11.7], "r²SCAN+rVV10": [-0.63, 0.2, 10.7, 11.1, 11.3], "optB88-vdW": [-0.58, 0.14, 11.3, 11.6, 11.8], "RPBE": [-0.59, 0.08, 11.9, 12.1, 12.2], "bonds_at_the_saddle": "Ti–N 2.74 Å", "log10_prefactor": 12.8}, {"step": "Ti(N(CH3)2)2* → Ti(N(CH3)2)* + N(CH3)2*", "rev-vdW-DF2": [-0.3, 0.35, 9.6, 10.2, 10.7], "r²SCAN+rVV10": [-0.3, 0.38, 9.3, 10.0, 10.5], "optB88-vdW": [-0.27, 0.34, 9.7, 10.3, 10.8], "RPBE": [-0.38, 0.04, 12.9, 12.9, 13.0], "bonds_at_the_saddle": "Ti–N 2.90 Å", "log10_prefactor": 13.3}, {"step": "Ti(N(CH3)2)* → Ti(CH3NCH2)* + H*", "rev-vdW-DF2": [0.18, 0.99, 3.2, 4.8, 5.9], "r²SCAN+rVV10": [0.11, 1.05, 2.6, 4.3, 5.5], "optB88-vdW": [0.24, 1.05, 2.6, 4.3, 5.5], "RPBE": [0.33, 1.19, 1.1, 3.1, 4.5], "bonds_at_the_saddle": "C–H 1.79 Å", "log10_prefactor": 13.5}, {"step": "Ti(CH3NCH2)* → Ti* + CH3NCH2*", "rev-vdW-DF2": [0.4, 1.19, -0.5, 1.7, 3.2], "r²SCAN+rVV10": [0.37, 1.26, -1.2, 1.1, 2.8], "optB88-vdW": [0.44, 1.19, -0.5, 1.7, 3.2], "RPBE": [0.78, 1.58, -4.7, -1.7, 0.3], "bonds_at_the_saddle": "Ti–N 2.53 Å", "log10_prefactor": 12.2}, {"step": "N(CH3)2* → CH3NCH2* + H*", "times": "3", "rev-vdW-DF2": [0.35, 1.37, -0.1, 2.2, 3.8], "r²SCAN+rVV10": [0.28, 1.45, -0.9, 1.5, 3.2], "optB88-vdW": [0.37, 1.43, -0.6, 1.8, 3.4], "RPBE": [0.43, 1.5, -1.4, 1.1, 2.9], "bonds_at_the_saddle": "C–H 1.55 Å", "log10_prefactor": 14.3}, {"step": "CH3NCH2* → CH3NCH2(g)", "times": "4", "rev-vdW-DF2": [1.69, 1.69, 0.9, 3.8, 5.9], "r²SCAN+rVV10": [1.88, 1.88, -1.1, 2.2, 4.5], "optB88-vdW": [1.67, 1.67, 1.1, 4.0, 6.1], "RPBE": [0.7, 0.7, 11.4, 12.5, 13.1], "log10_prefactor": 18.7}, {"step": "2 H* → H2*", "times": "2", "note": "Its top is the highest of several saddles.", "rev-vdW-DF2": [0.77, 0.95, 3.6, 5.5, 6.8], "r²SCAN+rVV10": [0.99, 1.16, 1.5, 3.7, 5.3], "optB88-vdW": [0.72, 0.92, 4.0, 5.9, 7.1], "RPBE": [0.57, 0.84, 4.9, 6.5, 7.7], "bonds_at_the_saddle": "H–H 0.77 Å", "log10_prefactor": 13.9}, {"step": "H2* → H2(g)", "times": "2", "rev-vdW-DF2": [0.05, 0.05, 11.1, 11.0, 11.0], "r²SCAN+rVV10": [0.04, 0.04, 11.2, 11.1, 11.0], "optB88-vdW": [0.06, 0.06, 11.0, 10.9, 10.9], "RPBE": [-0.01, 0.0, 11.7, 11.5, 11.4], "log10_prefactor": 11.5}, {"step": "Ti* → Ti(s)", "reaction_energy_eV": {"rev-vdW-DF2": 0.47, "r²SCAN+rVV10": 0.6, "optB88-vdW": 0.43, "RPBE": 0.49}}, {"step": "1/2 Ti(s) + Si* → 1/2 TiSi2(s)", "times": "2", "reaction_energy_eV": {"rev-vdW-DF2": -0.81, "r²SCAN+rVV10": -0.82, "optB88-vdW": -0.71, "RPBE": -0.78}}]}, {"dose": "Si2H6", "sum": "Si2H6(g) → 3 H2(g) + 2 Si*", "steps": [{"step": "Si2H6(g) → Si2H6*", "rev-vdW-DF2": [-0.37, 0.0, 5.0, 5.0, 4.8], "r²SCAN+rVV10": [-0.34, 0.0, 5.0, 4.9, 4.6], "optB88-vdW": [-0.39, 0.0, 5.0, 5.0, 4.9], "RPBE": [0.39, 0.39, -2.4, -1.5, -0.8]}, {"step": "Si2H6* → SiH3SiH2* + H*", "rev-vdW-DF2": [-1.21, 0.08, 12.4, 12.4, 12.5], "r²SCAN+rVV10": [-1.38, 0.04, 12.8, 12.7, 12.7], "optB88-vdW": [-1.03, 0.14, 11.7, 11.9, 12.0], "RPBE": [-0.91, 0.13, 11.9, 12.0, 12.1], "bonds_at_the_saddle": "Si–H 1.81 Å", "log10_prefactor": 13.1}, {"step": "SiH3SiH2* → SiH2* + SiH3*", "rev-vdW-DF2": [-0.47, 0.45, 8.5, 9.3, 9.8], "r²SCAN+rVV10": [-0.65, 0.5, 7.9, 8.8, 9.4], "optB88-vdW": [-0.47, 0.59, 7.0, 8.1, 8.8], "RPBE": [-0.43, 0.47, 8.3, 9.1, 9.7], "bonds_at_the_saddle": "Si–Si 2.65 Å", "log10_prefactor": 13.2}, {"step": "SiH3* → SiH2* + H*", "rev-vdW-DF2": [-0.03, 0.55, 7.9, 8.8, 9.4], "r²SCAN+rVV10": [-0.17, 0.63, 7.0, 8.1, 8.9], "optB88-vdW": [0.05, 0.58, 7.6, 8.6, 9.2], "RPBE": [0.04, 0.59, 7.4, 8.4, 9.1], "bonds_at_the_saddle": "Si–H 2.31 Å", "log10_prefactor": 13.6}, {"step": "SiH2* → SiH* + H*", "times": "2", "rev-vdW-DF2": [-0.49, 0.2, 11.7, 12.0, 12.3], "r²SCAN+rVV10": [-0.51, 0.33, 10.4, 10.9, 11.3], "optB88-vdW": [-0.42, 0.29, 10.8, 11.3, 11.6], "RPBE": [-0.53, 0.17, 12.0, 12.3, 12.5], "bonds_at_the_saddle": "Si–H 2.15 Å", "log10_prefactor": 13.8}, {"step": "SiH* → Si* + H*", "times": "2", "rev-vdW-DF2": [0.02, 0.42, 8.8, 9.5, 10.0], "r²SCAN+rVV10": [-0.03, 0.46, 8.4, 9.2, 9.7], "optB88-vdW": [-0.03, 0.39, 9.2, 9.8, 10.2], "RPBE": [0.08, 0.49, 8.1, 8.9, 9.5], "bonds_at_the_saddle": "Si–H 2.14 Å", "log10_prefactor": 13.2}, {"step": "2 H* → H2*", "times": "3", "values": "as above"}, {"step": "H2* → H2(g)", "times": "3", "values": "as above"}]}]}, "competing_reactions": {"fastest_steps_of_each_reactant_and_ligand": {"Ti(N(CH3)2)4*": [{"step": "Ti(N(CH3)2)4* → Ti(N(CH3)2)3* + N(CH3)2*", "values": "as above"}, {"step": "Ti(N(CH3)2)4* → Ti(N(CH3)2)4(g)", "rev-vdW-DF2": [1.76, 1.76, 6.2, 9.2, 11.3], "r²SCAN+rVV10": [2.06, 2.06, 3.0, 6.6, 9.0], "optB88-vdW": [1.8, 1.8, 5.8, 8.8, 10.9], "RPBE": [-0.77, 0.0, 13.0, 13.1, 13.1], "log10_prefactor": 24.7}, {"step": "Ti(N(CH3)2)4* → Ti(CH3NCH2)(N(CH3)2)3* + H*", "rev-vdW-DF2": [-0.66, 1.01, 4.1, 5.7, 6.8], "r²SCAN+rVV10": [-0.81, 1.1, 3.0, 4.8, 6.1], "optB88-vdW": [-0.6, 1.06, 3.5, 5.2, 6.4], "RPBE": [-0.4, 1.12, 2.9, 4.7, 6.0], "bonds_at_the_saddle": "C–H 1.75 Å", "log10_prefactor": 14.5}], "Si2H6*": [{"step": "Si2H6* → Si2H6(g)", "rev-vdW-DF2": [0.37, 0.37, 12.3, 12.9, 13.1], "r²SCAN+rVV10": [0.34, 0.34, 12.7, 13.1, 13.1], "optB88-vdW": [0.39, 0.39, 12.2, 12.8, 13.1], "RPBE": [-0.39, 0.0, 13.0, 13.1, 13.1], "log10_prefactor": 16.2}, {"step": "Si2H6* → SiH3SiH2* + H*", "values": "as above"}, {"step": "Si2H6* → 2 SiH3*", "note": "Its top isn't a converged saddle, but is held where a learned potential's was. In DFT further bonds parted beyond its top.", "rev-vdW-DF2": [-1.65, 0.16, 10.6, 10.8, 11.1], "r²SCAN+rVV10": [-1.87, 0.18, 10.4, 10.7, 10.9], "optB88-vdW": [-1.55, 0.17, 10.5, 10.8, 11.0], "RPBE": [-1.39, 0.16, 10.6, 10.9, 11.1], "log10_prefactor": 12.3}], "N(CH3)2*": [{"step": "N(CH3)2* → CH3NCH2* + H*", "values": "as above"}]}, "the_precursor_alone": {"about": "One dose and purge of the precursor on the clean face at 400 °C, in rev-vdW-DF2's simulation.", "gases_given_off_less_taken_up_per_nm2": {"H2(g)": 3.7, "Ti(N(CH3)2)4(g)": -0.31, "CH3NCH2(g)": 0.014}, "left_on_each_nm2": {"Si*": 3.8, "C*": 2.5, "N*": 1.2}, "one_of_its_routes": "TiSi2(s) + Ti(N(CH3)2)4(g) → 2 TiSi(s) + 12 H2(g) + 8 C* + 4 N*", "steps": [{"step": "Ti(N(CH3)2)4(g) → Ti(N(CH3)2)4*", "values": "as above"}, {"step": "Ti(N(CH3)2)4* → Ti(N(CH3)2)3* + N(CH3)2*", "values": "as above"}, {"step": "Ti(N(CH3)2)3* → Ti(N(CH3)2)2* + N(CH3)2*", "values": "as above"}, {"step": "Ti(N(CH3)2)2* → Ti(N(CH3)2)* + N(CH3)2*", "values": "as above"}, {"step": "Ti(N(CH3)2)* → Ti(CH3NCH2)* + H*", "values": "as above"}, {"step": "Ti(CH3NCH2)* → Ti* + CH3NCH2*", "values": "as above"}, {"step": "N(CH3)2* → CH3NCH2* + H*", "times": "3", "values": "as above"}, {"step": "CH3NCH2* → CH3NCH* + H*", "times": "4", "rev-vdW-DF2": [-0.12, 0.59, 8.3, 9.2, 9.8], "r²SCAN+rVV10": [-0.13, 0.67, 7.5, 8.5, 9.2], "optB88-vdW": [-0.13, 0.66, 7.6, 8.5, 9.2], "RPBE": [-0.18, 0.76, 6.5, 7.6, 8.5], "bonds_at_the_saddle": "C–H 1.59 Å", "log10_prefactor": 14.3}, {"step": "CH3NCH* → CH3N* + CH*", "times": "4", "rev-vdW-DF2": [-1.06, 0.67, 6.3, 7.4, 8.2], "r²SCAN+rVV10": [-1.17, 0.75, 5.4, 6.7, 7.6], "optB88-vdW": [-1.07, 0.67, 6.2, 7.3, 8.2], "RPBE": [-0.83, 0.91, 3.7, 5.3, 6.4], "bonds_at_the_saddle": "C–N 2.02 Å", "log10_prefactor": 13.3}, {"step": "CH3N* → CH2N* + H*", "times": "4", "rev-vdW-DF2": [0.24, 0.92, 4.4, 5.8, 6.9], "r²SCAN+rVV10": [0.19, 0.95, 4.0, 5.5, 6.6], "optB88-vdW": [0.31, 0.99, 3.7, 5.2, 6.3], "RPBE": [0.41, 1.07, 2.8, 4.5, 5.7], "bonds_at_the_saddle": "C–H 1.67 Å", "log10_prefactor": 13.9}, {"step": "CH2N* → HCN* + H*", "times": "4", "rev-vdW-DF2": [0.21, 0.83, 5.4, 6.7, 7.7], "r²SCAN+rVV10": [0.2, 0.9, 4.7, 6.2, 7.2], "optB88-vdW": [0.21, 0.86, 5.1, 6.5, 7.4], "RPBE": [0.28, 0.91, 4.6, 6.1, 7.1], "bonds_at_the_saddle": "C–H 1.67 Å", "log10_prefactor": 14.1}, {"step": "HCN* → CH* + N*", "times": "4", "rev-vdW-DF2": [-1.09, 0.76, 5.4, 6.7, 7.7], "r²SCAN+rVV10": [-1.34, 0.71, 5.9, 7.2, 8.1], "optB88-vdW": [-1.13, 0.79, 5.0, 6.4, 7.4], "RPBE": [-1.08, 0.72, 5.8, 7.1, 8.0], "bonds_at_the_saddle": "C–N 1.85 Å", "log10_prefactor": 13.4}, {"step": "CH* → C* + H*", "times": "8", "rev-vdW-DF2": [0.19, 1.5, -1.5, 1.1, 2.9], "r²SCAN+rVV10": [0.19, 1.67, -3.3, -0.5, 1.6], "optB88-vdW": [0.15, 1.51, -1.6, 1.0, 2.8], "RPBE": [0.3, 1.57, -2.3, 0.4, 2.3], "bonds_at_the_saddle": "C–H 1.61 Å", "log10_prefactor": 14.2}, {"step": "2 H* → H2*", "times": "12", "values": "as above"}, {"step": "H2* → H2(g)", "times": "12", "values": "as above"}, {"step": "Ti* → Ti(s)", "values": "as above"}, {"step": "TiSi2(s) → TiSi(s) + Si*", "times": "2", "reaction_energy_eV": {"rev-vdW-DF2": 0.1, "r²SCAN+rVV10": 0.0, "optB88-vdW": -0.03, "RPBE": 0.07}}, {"step": "1/2 Ti(s) + Si* → 1/2 TiSi2(s)", "times": "2", "values": "as above"}]}, "by_thermodynamics": {"about": "Each reactant's most favourable overall reaction by itself or with the film, whatever its rate, among the calculated solids and this network's gases, by rev-vdW-DF2's free energy at 300 °C.", "Ti(N(CH3)2)4": {"reaction": "11/3 TiSi2(s) + Ti(N(CH3)2)4(g) → 22/3 SiC(s) + 2/3 TiC(s) + 4 TiN(s) + 12 H2(g)", "electronic energy, and free energy at 200, 300 and 400 °C with each gas at 1 bar, in eV": {"rev-vdW-DF2": [-8.92, -16.74, -17.83, -18.94], "r²SCAN+rVV10": [-9.59, -17.41, -18.49, -19.6], "optB88-vdW": [-10.24, -18.06, -19.14, -20.25], "RPBE": [-4.33, -12.15, -13.23, -14.34]}, "agreement": "The functionals agree on the sign at 300 °C, where they differ by up to 5.91 eV, or 34% of its mean size."}, "Si2H6": {"reaction": "Si2H6(g) → 2 Si(s) + 3 H2(g)", "electronic energy, and free energy at 200, 300 and 400 °C with each gas at 1 bar, in eV": {"rev-vdW-DF2": [-0.58, -1.56, -1.74, -1.92], "r²SCAN+rVV10": [-0.48, -1.46, -1.64, -1.82], "optB88-vdW": [-0.52, -1.49, -1.67, -1.86], "RPBE": [-0.12, -1.1, -1.28, -1.46]}, "agreement": "The functionals agree on the sign at 300 °C, where they differ by up to 0.46 eV, or 29% of its mean size."}}, "decomposition_in_the_gas": {"method": "Single points in Gaussian bases in our DFT code, on PBE0-D3(BJ) structures, for the single steps that a search with the learned potential OrbMol-v2 found likeliest. Saddles have transition-state theory's rates, and bonds that break without one a ceiling, from rejoining at every collision. The rates are for 10 Pa of the vapour in 100 Pa of N2, and are forward ones alone, so less is lost where the products rejoin. Surfaces, chains and routes of several steps aren't counted, and can be far faster. Against 5 measured rates of silanes' and aluminium alkyls' eliminations at high pressure, the rates were off by a mean factor of 18.1 in ωB97M-V, 19.8 in PBE0-D3(BJ) and 86.0 in r²SCAN-D4. As free-energy barriers, in ωB97M-V, 8 differences between them of over 0.2 eV (0.68 on average) were 29% off, and 100% had the right sign. So ωB97M-V missed our pass mark (tenfold, with differences under 50% off and 85% right in sign). No transition metal's rate was checked, nor the slowing at low pressure. These rates aren't in the simulation.", "Ti(N(CH3)2)4": {"fastest_at_400_°C": "Ti(N(CH3)2)4 → Ti(CH3NCH2)(N(CH3)2)2 + HN(CH3)2", "log10 of the calculated channels' forward rate per second at 200, 300 and 400 °C": {"ωB97M-V": [-4.0, -1.0, 1.2], "PBE0-D3(BJ)": [-3.4, 0.4, 2.3], "r²SCAN-D4": [-4.3, -0.2, 2.1], "ωB97M(2)": [-3.9, -0.7, 1.4], "CCSD(T)": [-4.5, -0.7, 1.4]}}, "Si2H6": {"fastest_at_400_°C": "Si2H6 → SiH4 + SiH2", "doubts": ["Some of these results are doubtful; see the notes after them."], "log10 of the calculated channels' forward rate per second at 200, 300 and 400 °C": {"ωB97M-V": [-7.6, -3.8, -1.2], "PBE0-D3(BJ)": [-9.8, -5.4, -2.5], "r²SCAN-D4": [-9.9, -5.5, -2.6], "ωB97M(2)": [-8.0, -4.1, -1.5], "CCSD(T)": [-8.0, -4.1, -1.5]}, "notes_on_the_results": {"doubts": ["This molecule is one of the check's. At 327 °C and high pressure, ωB97M-V's rate for single molecules is 25 times too fast."]}}}}, "simulated_growth": {"about": "Simulated every 25 °C. Growth is the metal's atoms a nm² in the last cycle, and counts from 0.15. It's unlimited, as in chemical vapour deposition, if it's over 30 or if a dose of the precursor by itself still deposits over a quarter as much after 200 to 1,900 s of it, on the shared steps, which lack any traps or routes that this cycle's add. That deposit may then still be changing, by tenfold or more. What one reactant deposits otherwise is named at about that share, and etching is a net loss of the metal. Such rates assume an endless supply of gas. Self-limited growth needn't be saturated, since the cycle may clear the residues that stop a reactant by itself. A window is where growth is self-limited, the metal's share of the deposit is within 9 at.% of the film's, the precursor doesn't go on depositing with its residues, and no foreign solid is named. One is named only if it's favoured at the end of every dose (in unlimited growth, of the precursor's), among the elements and the incomplete set of compounds, nearly all binary, that were calculated. The face also has to hold over one atom a nm² of each of its foreign elements, even if only in whole ligands, so a solid may be favoured within a window too. Of several, the one that gains most for each of its atoms is named, though another may be more stable. All four functionals put every checked deposition from a halide, a carbonyl or RuO4 too far uphill, by about half of its enthalpy's mean size, so a lack of growth, or etching, may be false even where they agree.", "doubt": "The precursor's carbon has no sink in the model's main runs, so any that stays shuts the face, and limits the growth by assumption. A lack of deposition by the precursor alone, or a window's upper end, is therefore no sign that it's stable. In the other limit, if its carbon can also become graphite with no barrier, which may be too easy, the precursor alone first goes on depositing at 600 °C in rev-vdW-DF2. Only bare C atoms and chains become graphite, so any other fragments can jam the face, and delay that by over 100 K.", "rev-vdW-DF2": {"outcomes": {"50 to 250 °C": "no growth of TiSi2, with solid Si3N4 favoured", "275 to 650 °C": "no growth of TiSi2, with solid SiC favoured"}, "°C": [100, 150, 200, 250, 300, 350, 400], "Ti in a cycle": [0, 0, 0, 0, 0, 0, 0], "Si in a cycle": [0.007, 0, 0, 0, 0, 0, 0], "Ti from the precursor alone, with no sink for its carbon": [0, 0.018, 0, 0, 0, 0, 0], "Ti from the precursor alone, if its residues can form solids, and its carbon graphite, with no barrier": [0, 0.02, 0.028, 0.0063, 0, 0.0067, 0.021], "still_changing_in_the_last_cycle": "125 °C", "C left in broken ligands by its first dose": [12, 13, 5.8, 4.5, 3.3, 2.5, 2.5], "at_400_°C_where_the_cycles_give_no_growth": {"left_on_each_nm2": {"Si*": 15, "C*": 2.5, "N*": 1.2}, "most_limiting_step": "Ti(N(CH3)2)4* → Ti(N(CH3)2)3* + N(CH3)2*, in the dose and purge of Ti(N(CH3)2)4. Its barrier on the bare face is 0.37 eV. Made ten times faster both ways, it raises the growth a few cycles later from 0.00075 to 0.0029, the most of 22 tried that pile up no residue. Over the last 20 of 200 more cycles the mean growth is 0.002 with that haste, and 0.0007 without."}}, "r²SCAN+rVV10": {"outcomes": {"50 to 500 °C": "no growth of TiSi2, with solid Si3N4 favoured", "525 to 650 °C": "no growth of TiSi2, with solid SiC favoured"}, "°C": [100, 150, 200, 250, 300, 350, 400], "Ti in a cycle": [0, 0, 0, 0, 0, 0, 0], "Si in a cycle": [0, 0.0098, 0, 0, 0, 0, 0], "Ti from the precursor alone, with no sink for its carbon": [0, 0.014, 0, 0, 0, 0, 0], "Ti from the precursor alone, if its residues can form solids, and its carbon graphite, with no barrier": [0, 0.014, 0.018, 0.028, 0.028, 0.009, 0.05], "still_changing_in_the_last_cycle": "150 °C", "C left in broken ligands by its first dose": [11, 11, 10, 5.8, 5.3, 4.0, 2.7], "at_400_°C_where_the_cycles_give_no_growth": {"left_on_each_nm2": {"Si*": 15, "C*": 2.5, "N*": 1.2}, "most_limiting_step": "Ti(N(CH3)2)4* → Ti(N(CH3)2)3* + N(CH3)2*, in the dose and purge of Ti(N(CH3)2)4. Its barrier on the bare face is 0.41 eV. Made ten times faster both ways, it raises the growth a few cycles later from 0.00018 to 0.0018, the most of 18 tried that pile up no residue. Over the last 20 of 200 more cycles the mean growth is 0.0015 with that haste, and 0.0003 without."}}, "optB88-vdW": {"outcomes": {"50 to 425 °C": "no growth of TiSi2, with solid Si3N4 favoured", "450 to 650 °C": "no growth of TiSi2, with solid SiC favoured"}, "°C": [100, 150, 200, 250, 300, 350, 400], "Ti in a cycle": [0, 0, 0, 0, 0, 0, 0], "Si in a cycle": [0, 0, 0, 0, 0, 0, 0], "Ti from the precursor alone, with no sink for its carbon": [0, 0.028, 0, 0, 0, 0, 0], "Ti from the precursor alone, if its residues can form solids, and its carbon graphite, with no barrier": [0, 0.03, 0.05, 0.07, 0.021, 0.12, 0.084], "still_changing_in_the_last_cycle": "125 °C", "C left in broken ligands by its first dose": [11, 13, 4.9, 4.9, 3.6, 2.5, 2.5], "at_400_°C_where_the_cycles_give_no_growth": {"left_on_each_nm2": {"Si*": 15, "C*": 2.5, "N*": 1.2}, "most_limiting_step": "Ti(N(CH3)2)4* → Ti(N(CH3)2)3* + N(CH3)2*, in the dose and purge of Ti(N(CH3)2)4. Its barrier on the bare face is 0.35 eV. Made ten times faster both ways, it raises the growth a few cycles later from 0.00078 to 0.0053, the most of 18 tried that pile up no residue. Over the last 20 of 200 more cycles the mean growth is 0.0024 with that haste, and 0.00077 without."}}, "RPBE": {"outcomes": {"50 to 650 °C": "no growth of TiSi2"}, "°C": [100, 150, 200, 250, 300, 350, 400], "Ti in a cycle": [0, 0, 0, 0, 0, 0, 0], "Si in a cycle": [0, 0, 0, 0, 0.0071, 0.02, 0], "Ti from the precursor alone, with no sink for its carbon": [0, 0, 0, 0, 0, 0, 0], "Ti from the precursor alone, if its residues can form solids, and its carbon graphite, with no barrier": [0, 0, 0, 0, 0, 0, 0], "still_changing_in_the_last_cycle": "375 to 400 and 525 °C", "C left in broken ligands by its first dose": [0, 0, 0, 0, 0, 0, 0], "at_400_°C_where_the_cycles_give_no_growth": {"left_on_each_nm2": {"Si*": 4.4}}}, "rev-vdW-DF2, if every adsorbate crowds every other": {"50 to 125 °C": "no growth of TiSi2, with solid Si3N4 favoured", "150 °C": "no growth of TiSi2, with solid C favoured", "175 to 650 °C": "no growth of TiSi2"}}, "one_simulated_cycle": {"about": "Cycle 100 of rev-vdW-DF2's simulation at 400 °C, on each nm². Only the largest amounts are given.", "doses": [{"dose": "Ti(N(CH3)2)4", "gases_given_off_less_taken_up": {}, "left_after_its_purge": {"Si*": 15, "C*": 2.5, "N*": 1.2}, "change_in_solids": {}}, {"dose": "Si2H6", "gases_given_off_less_taken_up": {}, "left_after_its_purge": {"Si*": 15, "C*": 2.5, "N*": 1.2}, "change_in_solids": {}}]}, "simulated_window_up_to_400_°C": {"rev-vdW-DF2": "none", "r²SCAN+rVV10": "none", "optB88-vdW": "none", "RPBE": "none", "agreement": "No functional has one.", "rev-vdW-DF2, if every adsorbate crowds every other": "none"}}